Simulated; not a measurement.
{"formula": "Ba3Pt2ScO9", "space_group": "P-3m1", "property": "magnetocrystalline anisotropy and orbital moments", "method": {"name": "r²SCAN with spin–orbit coupling, by second variation with a local stand-in for r²SCAN's exchange–correlation kernel in the spins' response", "program": "dft", "known_error": "On 20 ferromagnetic metals in our tests, given their measured structures and orders, it had the measured easy direction for 15 and the anisotropy constant within a factor of two for 10, but another order can reverse its sign."}, "notes": ["These values belong to the calculated collinear order, which may well not be the real one, and another order would have others.", "The finest k-mesh has 1,944 points, with 117 empty bands and a smearing of 0.1 eV.", "An element's sites are numbered as they come in the structure.", "The remaining notes are on the crystal's structure and ground state.", "Without a U, r²SCAN can turn an insulating oxide or halide with moments into a metal.", "r²SCAN can give a metal moments that are too large, or that the real one lacks, and can choose the wrong order."], "caution": "The crystal's structure or ground state is in some doubt; see the notes after the results.", "values": {"anisotropy_constant_MJ_per_m3": null}, "structure": {"cell": {"a": 5.752, "c": 7.056}, "sites": [["Ba", "1a", 0, 0, 0], ["Ba", "2d", "1/3", "2/3", 0.328], ["Pt", "2d", "1/3", "2/3", 0.8313], ["Sc", "1b", 0, 0, 0.5], ["O", "3e", 0.5, 0, 0], ["O", "6i", 0.1713, 0.8287, 0.6709]], "relaxed_in": "r²SCAN", "starting_structure": "a calculated one from the Alexandria database"}, "ground_state": {"method": "r²SCAN", "program": "dft", "energy_above_hull_meV_per_atom": 57, "magnetic_order": "ferromagnetic"}, "notes_on_the_results": {"notes": ["None of the figures below is given as a value, since it is an oxide or a halide that comes out as a metal, which is often false and then spoils the anisotropy.", "Spin–orbit coupling is added to the collinear state by second variation. In r²SCAN the spin moments within atomic spheres are Pt 0.16, O1 0.09, O2 0.04 μB. The net spin moment gives μ₀M = 0.06 T.", "The spins come out lying in the plane at right angles to c. Along c they cost 0.48 meV per magnetic atom more, so K = −0.76 MJ/m³, to within about 0.22 from the k-points and their smearing.", "Orbital moments within atomic spheres, in second variation, with the spins along c and then along a, and positive where parallel to the atom's spin: Pt 0.075 and 0.074; O1 0.016 and 0.016; O2 0.006 and 0.006 μB.", "The remaining notes are on the crystal's structure and ground state.", "The Pt ions lie on a symmetry axis and, by a rough count from the net moment, may have their d level partly filled. Uniform strains that split it led to no clearly lower state, but no run started from a Jahn–Teller distortion that alternates from ion to ion. So r²SCAN could have missed a gap that needs such a distortion, or an order of the orbitals or charges.", "The ground state's Fermi level lies about 0.2 eV below a gap of about 0.9 eV, with 1 hole between them for every 15 atoms.", "The moments vanish in a run with spin–orbit coupling, so the magnetic order that is given may exist only without it."]}, "run_times": {"this_property": ["r²SCAN single point with force-theorem magnetic anisotropy, 2 runs (15 atoms, 243 k-points, spin-polarised): 55 s and 2.7 min (1,944-point k-mesh for the non-self-consistent bands) on 16 vCPUs (Intel Xeon).", "pymatgen, Ewald sums of magnetic dipoles: 1 s on 4 vCPUs (Intel Xeon).", "Together these used 58 vCPU-minutes."]}}